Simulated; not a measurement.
{"material": "ReB2", "structure_type": "space group P6_3/mmc", "space_group": "P6_3/mmc (194)", "method": "Plane-wave PAW DFT, on a perfect, fully ordered crystal. r²SCAN, PBEsol and RPBE each relaxed it at 0 K within its space group, and searched its primitive cell for a lower electronic or magnetic state. Each keeps its own lattice. The main method is r²SCAN, whose lattice and moments any further method takes, with no such search. Spin–orbit coupling is left out unless it's named. Each film or square line is a flawless single crystal at 295 K, with the bulk's bands, and with walls that are assumed to scatter every electron diffusely. Grain boundaries, liners, surface states and confinement are left out, so the narrowest widths only show that model's limit. It's solved in the relaxation-time approximation, in which each state takes the transport time of the nearest patch of the Fermi surface in the bulk's full Boltzmann solution for scattering by phonons. A mean is over 192 evenly spread orientations, as for long grains in series.", "lab_check": "This model passed its lab check on elemental metals' films. With diffuse faces the main method differed from 16 measured rises in resistivity of thin single-crystal films, of 6 elemental metals and nearly all from one laboratory, by 39% on average (12 too low), where our limit for passing is 50%, and gave about half of the one magnet's. It differed from 12 less certain values by a factor of 1.5 on average. An earlier study of this model missed a stricter limit on more films. Lines are unchecked. No compound has a firm check.", "conventional_cell_by_method": {"r²SCAN": {"a_A": 2.9027, "c_A": 7.46}, "PBEsol": {"a_A": 2.8905, "c_A": 7.4532}, "RPBE": {"a_A": 2.9241, "c_A": 7.5204}}, "primitive_cell_in_r²SCAN": {"vectors_A": [[2.9027, 0.0, 0.0], [-1.4514, 2.5138, 0.0], [0.0, 0.0, 7.46]], "fractional_sites": [["Re", 0.3333, 0.6667, 0.25], ["Re", 0.6667, 0.3333, 0.75], ["B", 0.3333, 0.6667, 0.548], ["B", 0.6667, 0.3333, 0.048], ["B", 0.6667, 0.3333, 0.452], ["B", 0.3333, 0.6667, 0.952]]}, "largest_difference_from_a_fuller_solution_on_the_Cartesian_axes_at_5_to_20_nm_percent": {"r²SCAN": 1.2, "PBEsol": 1.0, "RPBE": 1.1, "r²SCAN with spin–orbit coupling": 1.1}, "widths_nm": [2, 3, 4, 5, 7, 10, 15, 20, 30, 50], "mean_resistivity_uohm_cm": {"r²SCAN": {"bulk": 9.33, "film": [41.2, 31.6, 26.5, 23.4, 19.6, 16.6, 14.1, 12.9, 11.6, 10.7], "line": [81.2, 57.5, 45.5, 38.3, 30.0, 23.7, 18.8, 16.3, 13.8, 11.9]}, "PBEsol": {"bulk": 8.81, "film": [39.6, 30.4, 25.5, 22.4, 18.7, 15.9, 13.5, 12.3, 11.1, 10.1], "line": [78.7, 55.7, 44.1, 37.0, 28.9, 22.8, 18.0, 15.6, 13.2, 11.4]}, "RPBE": {"bulk": 9.83, "film": [41.9, 32.3, 27.1, 23.9, 20.1, 17.1, 14.6, 13.4, 12.1, 11.1], "line": [81.9, 58.1, 46.1, 38.9, 30.5, 24.2, 19.3, 16.8, 14.3, 12.4]}, "r²SCAN with spin–orbit coupling": {"bulk": 9.69, "film": [41.8, 32.1, 27.0, 23.8, 20.0, 17.0, 14.5, 13.3, 12.0, 11.0], "line": [81.7, 58.0, 46.0, 38.7, 30.4, 24.1, 19.2, 16.7, 14.2, 12.3]}}, "least_and_most_of_the_orientations_tried_in_r²SCAN_uohm_cm": {"film": {"5 nm": [5.04, 30.9], "10 nm": [3.98, 21.9], "20 nm": [3.41, 17.1]}, "line": {"5 nm": [7.3, 45.8], "10 nm": [5.08, 28.7], "20 nm": [3.94, 20.5]}}, "by_top_face_in_r²SCAN_uohm_cm": {"(0001), with the current along [11-20]": {"film": {"5 nm": 22.1, "10 nm": 18.1, "20 nm": 15.6}, "line": {"5 nm": 44.1, "10 nm": 28.3, "20 nm": 20.2}}, "(0001), with the current at right angles to [11-20]": {"film": {"5 nm": 22.1, "10 nm": 18.1, "20 nm": 15.6}, "line": {"5 nm": 37.6, "10 nm": 26.0, "20 nm": 19.5}}, "(10-10), with the current along [-12-10]": {"film": {"5 nm": 29.2, "10 nm": 21.1, "20 nm": 16.7}, "line": {"5 nm": 44.1, "10 nm": 28.3, "20 nm": 20.2}}, "(10-10), with the current at right angles to [-12-10]": {"film": {"5 nm": 5.04, "10 nm": 3.98, "20 nm": 3.41}, "line": {"5 nm": 7.3, "10 nm": 5.08, "20 nm": 3.94}}, "(11-20), with the current along [1-100]": {"film": {"5 nm": 25.8, "10 nm": 19.7, "20 nm": 16.2}, "line": {"5 nm": 37.6, "10 nm": 26.0, "20 nm": 19.5}}, "(11-20), with the current at right angles to [1-100]": {"film": {"5 nm": 5.13, "10 nm": 4.01, "20 nm": 3.41}, "line": {"5 nm": 7.31, "10 nm": 5.08, "20 nm": 3.94}}, "(10-11), with the current along [-12-10]": {"film": {"5 nm": 30.8, "10 nm": 21.8, "20 nm": 17.0}, "line": {"5 nm": 44.5, "10 nm": 28.5, "20 nm": 20.4}}, "(10-11), with the current at right angles to [-12-10]": {"film": {"5 nm": 10.6, "10 nm": 7.35, "20 nm": 5.57}, "line": {"5 nm": 14.3, "10 nm": 9.06, "20 nm": 6.39}}}, "mean_resistivity_of_a_10_nm_line": {"range_across_methods_as_percent_of_their_mean": 5.9, "over_copper's_in_the_same_functional": {"r²SCAN": 2.92, "PBEsol": 2.84, "RPBE": 2.79, "r²SCAN with spin–orbit coupling": 2.97}}, "mean_resistivity_of_a_5_nm_line": {"range_across_methods_as_percent_of_their_mean": 4.8, "over_copper's_in_the_same_functional": {"r²SCAN": 2.64, "PBEsol": 2.58, "RPBE": 2.52, "r²SCAN with spin–orbit coupling": 2.67}}, "run_times": ["r²SCAN relaxation of the crystal, with a search for lower electronic states, in the DFT code (6 atoms): 45 s on 32 vCPUs (AMD EPYC 9755).", "PBEsol relaxation of the crystal, with a search for lower electronic states, in the DFT code (6 atoms): 29 s on 32 vCPUs (Intel Xeon).", "RPBE relaxation of the crystal, with a search for lower electronic states, in the DFT code (6 atoms): 41 s on 32 vCPUs (AMD EPYC).", "r²SCAN phonons and phonon-limited resistivity, in the DFT code (6 atoms): 48 s on one H100.", "PBEsol phonons and phonon-limited resistivity, in the DFT code (6 atoms): 58 s on one H100.", "RPBE phonons and phonon-limited resistivity, in the DFT code (6 atoms): 58 s on one H100.", "r²SCAN with spin–orbit coupling phonons and phonon-limited resistivity, in the DFT code (6 atoms): 1,568 s on 32 vCPUs (Intel Xeon)."]}